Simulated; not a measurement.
{"formula": "RbScO2", "space_group": "R-3m", "property": "surface energy and band edges", "of": {"face": "(1 0 -1 1)", "termination": "half a plane of Rb, with O at 0.62 Å beneath it as cut"}, "method": {"name": "r²SCAN on a slab, with HSE06 for the band edges that are marked so", "program": "dft", "known_error": "In our tests on ten faces, ionisation energies were on average 0.4 eV off in HSE06 and 0.8 in r²SCAN, and up to 1.1 and 1.7 too low (MgO), and seven faces' affinities 0.3 and 0.4 eV off on average, and up to 0.9 and 1.2; the surface energy is untested."}, "notes": ["The cut leaves half of one plane on each side, and a face that ends in a whole plane can have very different values.", "The cut breaks 14.3 Rb–O (2.84 Å) and 9.5 Sc–O (2.16 Å) bonds per nm², for the two new faces together.", "The slab is bare and stoichiometric. A learned potential (PET-OMat) chose its cut and starting positions, from which r²SCAN relaxed it, with its middle held. A reconstruction may have been missed.", "The remaining notes are on the crystal's structure and ground state.", "The gap in r²SCAN is typically 20 to 30% too narrow, by our tests."], "caution": "Some of these results are doubtful; see the notes after them.", "structure": {"cell": {"a": 3.25, "c": 19.21}, "sites": [["Rb", "3a", 0, 0, 0], ["Sc", "3b", 0, 0, 0.5], ["O", "6c", 0, 0, 0.2226]], "relaxed_in": "r²SCAN", "starting_structure": "a calculated one from the Materials Project", "slab": {"atoms": 64, "thickness_A": 22.3, "surface_cell": {"a": 6.5, "b": 6.67, "gamma": 104.1}}}, "values": {"surface_energy_J_per_m2": 0.56, "ionisation_energy_eV": 2.4, "electron_affinity_eV": -1.44, "ionisation_energy_hse06_eV": 3.02, "electron_affinity_hse06_eV": -1.9, "tensile_surface_stress_averaged_over_directions_N_per_m": 0.4, "outer_atoms_move_out_from_slab_middle_A": {"Rb": 1.12}}, "ground_state": {"method": "r²SCAN", "program": "dft", "energy_above_hull_meV_per_atom": 0, "magnetic_order": "none"}, "notes_on_the_results": {"notes": ["Relaxing moves Rb atoms by up to 1.8 Å, so the values are of a face that has rearranged, and may no longer end as it was cut.", "The slab's lowest empty level lies 1.7 eV below the crystal's conduction band. It isn't counted as a state of the face, since it is bound by under 0.7 eV, if at all, and so probably spreads into the vacuum."]}, "run_times": {"this_property": ["The learned potential PET-OMat, first guess at the structure, which DFT may not use (4 atoms): 9 s on 4 vCPUs (AMD EPYC).", "The learned potential PET-OMat, screening and relaxations of candidate slabs, 3 runs (at most 128 atoms): from 24 s (1 face) to 3.3 min (13 faces) on 16 vCPUs (AMD EPYC), summing to 5.1 min.", "r²SCAN relaxation in a fixed cell, 6 runs (cell with vacuum): from 7 s (16 atoms, 15 k-points, 5 steps) to 30 s (64 atoms, 9 k-points, 4 steps) on 16 vCPUs (AMD EPYC), summing to 97 s.", "r²SCAN single point, 4 runs (cell with vacuum): from 11 s (16 atoms, 15 k-points) to 20 s (24 atoms, 21 k-points) on 4 vCPUs (AMD EPYC), summing to 63 s.", "r²SCAN single point, 5 runs (cell with vacuum): from 11 s (48 atoms, 4 k-points) to 24 s (64 atoms, 12 k-points) on 16 vCPUs (AMD EPYC), summing to 80 s.", "r²SCAN single point, 3 runs: from 6 s (4 atoms, 210 k-points) to 22 s (8 atoms, 270 k-points) on 4 vCPUs, summing to 40 s.", "r²SCAN single point with band energies, 3 runs (cell with vacuum): from 19 s (24 atoms, 45 k-points, bands at 37 k-points) to 47 s (64 atoms, 12 k-points, bands at 20 k-points) on 16 vCPUs (AMD EPYC), summing to 92 s.", "r²SCAN single point with band energies, 2 runs (4 atoms, bands at 1 k-point): 5 s (100 k-points) and 5 s (196 k-points) on 4 vCPUs (AMD EPYC).", "HSE06 single point with band energies (4 atoms, 100 k-points, bands at 3 k-points): 6 s on 16 vCPUs (AMD EPYC).", "HSE06 single point, 3 runs (cell with vacuum): from 22 s (16 atoms, 15 k-points) to 43 s (48 atoms, 4 k-points) on 16 vCPUs (AMD EPYC), summing to 91 s.", "Together these used 3.1 vCPU-hours.", "These runs were for 3 cuts of its faces together."]}}